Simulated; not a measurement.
{"material": "amorphous Ge₂₅Sb₁₅Se₆₀", "nominal_atomic_percent": {"Ge": 25.0, "Sb": 15.0, "Se": 60.0}, "how_its_cells_were_made": "A learned potential (a NEP) cooled 6 melts of about 100 atoms (starting temperature 1200 K) at 0.7 K/ps, under 0.3 GPa, and another, PET-MAD, annealed them. VASP, in r²SCAN+rVV10 without spin, then relaxed each glass's atoms and volume at 0 K. The melts were cooled under a load, which was chosen to bring six trial glasses near their measured densities. So fast a quench leaves more disorder than a real glass has, and the composition may really crystallise or unmix.", "cell": "Number 3 of 6. One cell's values scatter about the glass's.", "atoms_in_the_cell": {"Ge": 24, "Sb": 14, "Se": 58}, "structure": {"method": "A learned potential's quench, last relaxed in r²SCAN+rVV10 by our DFT code.", "cubic_cell_side_angstrom": 14.262, "positions_angstrom": {"Ge": [[10.06, 1.75, 1.2], [12.5, 3.17, 13.24], [10.2, 4.6, 6.47], [2.62, 3.92, 6.03], [12.73, 10.84, 13.04], [4.71, 5.53, 3.76], [4.4, 9.34, 2.75], [9.62, 12.18, 0.22], [8.69, 7.24, 6.76], [11.29, 7.46, 4.51], [9.91, 12.06, 10.7], [7.14, 13.96, 9.07], [10.07, 9.38, 1.21], [3.73, 0.12, 14.25], [3.52, 13.48, 10.48], [3.16, 7.24, 11.76], [6.68, 0.17, 1.88], [3.0, 2.86, 1.28], [1.47, 7.46, 4.5], [6.45, 6.07, 11.66], [6.84, 7.16, 1.03], [8.96, 3.63, 12.66], [1.15, 4.69, 12.87], [9.97, 13.41, 3.59]], "Sb": [[13.92, 5.64, 7.91], [1.89, 10.56, 13.2], [7.83, 3.56, 9.41], [13.32, 2.83, 7.95], [4.82, 10.7, 8.39], [13.67, 6.64, 12.2], [7.05, 14.19, 5.48], [1.89, 13.62, 7.28], [3.83, 7.91, 8.17], [3.73, 11.25, 5.68], [13.15, 13.53, 5.28], [14.02, 9.45, 3.75], [13.56, 2.14, 5.17], [9.48, 8.84, 10.07]], "Se": [[1.87, 8.01, 9.94], [4.62, 13.7, 4.96], [5.87, 9.31, 0.88], [11.29, 5.09, 4.42], [9.81, 1.54, 3.53], [12.66, 5.32, 10.24], [2.01, 8.77, 6.47], [14.2, 11.11, 0.61], [9.31, 14.24, 10.03], [0.27, 2.59, 12.2], [11.41, 12.6, 1.93], [2.74, 0.99, 9.14], [9.09, 7.28, 0.41], [13.64, 13.3, 7.81], [4.53, 2.3, 13.79], [2.15, 7.96, 13.77], [7.19, 2.43, 11.72], [1.64, 1.02, 5.26], [12.24, 7.99, 2.37], [10.58, 2.49, 7.28], [8.85, 5.79, 11.51], [2.19, 0.65, 1.71], [8.56, 0.22, 0.08], [10.63, 12.89, 5.77], [12.37, 1.61, 0.77], [5.35, 8.19, 11.34], [3.23, 7.14, 2.72], [12.77, 8.59, 5.95], [14.25, 10.55, 11.31], [0.76, 5.25, 4.79], [7.55, 8.66, 8.23], [12.15, 5.41, 13.93], [8.98, 3.81, 0.76], [2.27, 13.71, 12.5], [5.59, 9.66, 4.78], [7.75, 12.5, 3.37], [5.86, 5.46, 13.91], [5.84, 13.37, 10.99], [10.65, 6.51, 7.91], [2.64, 10.76, 2.46], [4.53, 5.67, 6.08], [5.4, 12.82, 0.49], [3.21, 4.86, 11.74], [7.42, 12.37, 7.31], [11.09, 10.71, 9.18], [8.07, 10.69, 11.29], [6.39, 1.69, 8.07], [4.21, 3.24, 3.3], [6.9, 6.19, 3.19], [10.81, 2.53, 11.72], [11.32, 12.82, 12.59], [5.7, 5.05, 9.66], [11.2, 9.09, 13.25], [7.84, 5.02, 6.33], [2.67, 11.41, 9.68], [9.15, 8.45, 4.76], [1.39, 4.54, 1.02], [1.7, 4.12, 8.41]]}}, "density": {"method": "The volume that VASP's r²SCAN+rVV10 gave after the learned potential's quench.", "known_error": "It was about 4% under the measured density in 32 chalcogenide glasses and films.", "g_per_cm3": 4.59}, "thermal_conductivity": {"method": "Calculated by the harmonic theory of Allen and Feldman, in r²SCAN+rVV10 without spin, by our plane-wave PAW DFT code. That relaxed the cell's atoms again at its volume, to 0.003 eV/Å, and found its force constants by perturbation theory, at 300 eV and Γ. They were interpolated to 4×4×4 wavevectors, with the long-ranged forces of the Born charges. A mode's diffusivity sums its couplings to the others by the heat flux, and we gave that sum's delta function a Gaussian's standard deviation of 0.39 meV, which is four spacings of the lower half of the modes. The modes have Bose–Einstein statistics, and the structure is frozen at every temperature. Anharmonicity, the long free paths of sound waves, any electrons' heat and a film's interfaces are left out.", "known_error": "It usually reads low, and it failed its check on changes. For about 35 chalcogenide glasses and films at room temperature, it gave a median of about 0.75 of the measured value, and 0.6 to 1.15 for eight in ten. Most bulk selenides read about 0.7, as did Ge₂Sb₂Te₅, the best-measured film, while one laboratory's films and two Te-rich glasses mostly read high. It followed the changes among bulk Ge–Ga–Se glasses, but among like tellurides it did worse than assuming none. Other temperatures are unchecked, and many such glasses soften or crystallise below 600 K.", "at_300_k_w_per_m_k": 0.152, "along_x_y_and_z_at_300_k_w_per_m_k": [0.166, 0.133, 0.158], "by_temperature_w_per_m_k": {"100 K": 0.136, "150 K": 0.145, "200 K": 0.149, "250 K": 0.151, "300 K": 0.152, "400 K": 0.153, "500 K": 0.154, "600 K": 0.154}}, "dielectric_response": {"method": "Perturbation theory in r²SCAN+rVV10 by our DFT code, on one shifted k-point, with the ions' part from the harmonic modes at Γ. One soft mode can dominate that part in a cell.", "known_error": "These weren't checked against measurements, and defect levels in a quenched cell's gap can inflate them. In 99 chalcogenide cells the electronic constant was a median 6% above that of a method in VASP, and the static one 9%.", "electronic_dielectric_constant": 7.91, "static_dielectric_constant": 13.5, "mean_born_charges_e": {"Ge": 2.44, "Sb": 2.19, "Se": -1.54}}, "run_times": ["r²SCAN+rVV10 relaxation, perturbation theory with a field and Allen–Feldman sums in our DFT code (96 atoms): 996 s on 16 vCPUs (AMD EPYC)."]}